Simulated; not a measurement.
{"formula": "Gd6CoCl10", "space_group": "P-1", "property": "effective masses", "method": {"name": "r²SCAN+rVV10 without spin–orbit coupling or phonons, as the bare bands' conductivity masses, averaged over each edge's carriers at 300 K", "program": "The DFT code and BoltzTraP2 26.3.1", "known_error": "We have no test on magnets or on bands as narrow as its electrons' and holes', whose masses depend strongly on the functional, and whose real carriers often hop as small polarons."}, "notes": ["A carrier's mass is the harmonic mean over directions.", "The distance to the next band is the least at one k-point, among the states within 0.1 eV of the edge.", "Spin–orbit coupling on its heavy atoms can change the masses markedly.", "The moments are held in their order, which a real crystal may have lost at 300 K. Another order, even of nearly the same energy, can halve or double a heavy mass.", "Values are capped at 50 mₑ. A heavier mass is only rough, and the interpolation's noise can make it far too light.", "The remaining notes are on the crystal's structure and ground state.", "Without a U, the gap in r²SCAN+rVV10 of a compound with moments on an open d shell can be several times too narrow.", "r²SCAN+rVV10 can choose the wrong magnetic order, or give one to a crystal that really has none."], "caution": "Some of these results are doubtful; see the notes after them.", "structure": {"cell": {"a": 7.076, "b": 8.819, "c": 8.661, "alpha": 110.09, "beta": 107.58, "gamma": 97.09}, "sites": [["Gd", "2i", 0.021, 0.9005, 0.6974], ["Gd", "2i", 0.1368, 0.7488, 0.0515], ["Gd", "2i", 0.3799, 0.1977, 0.1541], ["Co", "1a", 0, 0, 0], ["Cl", "2i", 0.0935, 0.8308, 0.3735], ["Cl", "2i", 0.1926, 0.6392, 0.7313], ["Cl", "2i", 0.2557, 0.4576, 0.0806], ["Cl", "2i", 0.3733, 0.2831, 0.4789], ["Cl", "2i", 0.4439, 0.0783, 0.8234]], "relaxed_in": "r²SCAN+rVV10", "starting_structure": "a calculated one from the Materials Project"}, "values": {"electron_mass_mₑ": "over 50", "electron_masses_by_direction_mₑ": {"at 18° from c": 37, "at 11° from a": "over 50", "at 19° from the normal to the ac plane": "over 50"}, "electron_density_of_states_mass_mₑ": 13, "effective_density_of_conduction_states_at_300_K_per_cm3": 1.2e+21, "distance_to_the_next_conduction_band_of_its_spin_eV": 0.25, "hole_mass_mₑ": 9.0, "hole_masses_by_direction_mₑ": {"at 8° from b": 5.3, "at 12° from a": 9.7, "at 11° from the normal to the ab plane": 25}, "hole_density_of_states_mass_mₑ": 4.8, "effective_density_of_valence_states_at_300_K_per_cm3": 2.6e+20, "distance_to_the_next_valence_band_of_its_spin_eV": 0.06}, "ground_state": {"method": "r²SCAN+rVV10", "program": "dft", "energy_above_hull_meV_per_atom": 0, "magnetic_order": "antiferromagnetic"}, "notes_on_the_results": {"notes": ["Electrons: 37.0 mₑ at 18° from c, 63 at 11° from a and 150 at 19° from the normal to the ac plane, with a harmonic mean of 61. Their density-of-states mass, with all bands and valleys, is 13.1 mₑ. At the edge's own wavevector, the next band of its spin lies 0.31 eV higher. Among the states within 0.1 eV of the edge, that vertical distance falls to about 0.25 eV.", "The gap of these bands, 0.41 eV, is well under HSE06's, 0.91, but HSE06 can overstate the gaps of such compounds, so either may be the nearer.", "The real crystal may be a metal, without these band edges.", "The magnetic cell is twice as large as the crystal's primitive cell. That folds the bands, so the next band can be the same one, brought from another wavevector."]}, "run_times": {"this_property": ["r²SCAN+rVV10 single point with band energies, 5 runs (34 atoms, 60 k-points, spin-polarised): from 1.8 min (bands at 36 k-points) to 6.4 min (bands at 320 k-points) on 16 vCPUs (AMD EPYC), summing to 20 min.", "BoltzTraP2, band interpolation and Boltzmann transport (34 atoms, 30 bands, 132 irreducible k-points): 4 s on 4 vCPUs (AMD EPYC).", "Together these used 5.3 vCPU-hours."]}}